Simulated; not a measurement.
{"formula": "CsAgBe2F6", "space_group": "C2/c", "property": "relaxed structure and formation energy", "method": {"name": "r²SCAN", "program": "dft", "known_error": "On oxides and halides in our tests, it missed measured formation enthalpies by 0.07 eV per atom and volumes by 1% on average. Its competing phases and elements may have used any of our builds. Put on one zero, their energies agreed within 0.13 meV per atom in nine of ten, but about one magnetic run in fifty ended in another state."}, "notes": ["A learned potential took the relaxation's first steps, and DFT finished it. No distortion of lower symmetry was looked for, except any that an order of spins or orbitals brings, so the crystal may be unstable against one.", "The hull is built from a list of measured and predicted phases of these elements, in the same method. Most of those were relaxed by a learned potential and then loosely by DFT, which in a few left the potential's cell as it was.", "In our tests the cohesive energies of 22 transition metals missed by 0.4 eV per atom on average, and a compound carries its elements' errors in proportion.", "A label such as F1 counts that element's sites, in the structure's order.", "The formation energy is relative to bcc Cs, fcc Ag, hcp Be and F₂ molecules.", "Our list of phases has no other structure of this formula, so none was compared.", "r²SCAN puts Cu's and Ag's filled d levels too high, so such a compound's gap is typically 1 to 2 eV too narrow, and can close."], "values": {"formation_energy_eV_per_atom": -2.955, "energy_above_hull_meV_per_atom": 32, "cohesive_energy_eV_per_atom": 4.6, "band_gap_eV": 3.83, "gap_is_direct": false, "least_direct_gap_eV": 3.87, "density_g_per_cm3": 4.23, "volume_Å3_per_atom": 14.64, "magnetic_order": "none", "dimensions_of_bonding": 3, "is_polar": false, "nearest_neighbours_Å": {"Be–F": 1.51, "Ag–F": 2.38, "Cs–F": 2.96}, "neighbours": {"Cs": "10 F at 2.96 to 3.12 Å [2 more F at 3.80 Å]", "Ag": "6 F (2 at 2.38, 2 at 2.52 and 2 at 2.66 Å)", "Be": "4 F at 1.51 to 1.62 Å [BeF₄ tetrahedron, angles 106 to 118°]", "F1": "1 Be at 1.52 Å, 2 Ag at 2.38 and 2.52 Å and 1 Cs at 2.96 Å", "F2": "1 Be at 1.51 Å, 1 Ag at 2.66 Å and 2 Cs at 2.99 and 3.12 Å", "F3": "2 Be at 1.61 and 1.62 Å (145° apart) and 2 Cs at 3.04 and 3.09 Å"}, "shortest_distances_of_other_pairs_Å": {"Be–Be": 3.07, "Cs–Ag": 3.39, "Ag–Be": 3.47, "Ag–Ag": 3.53, "Cs–Be": 3.68}, "lowest_mixture_of_other_formulas": [{"formula": "CsBe2F5", "space_group": "P4_132", "share_of_atoms": 0.8, "formation_energy_eV_per_atom": -3.444, "structure_is_from": "the Materials Project"}, {"formula": "AgF", "space_group": "P6_3/mmc", "share_of_atoms": 0.2, "formation_energy_eV_per_atom": -1.159, "structure_is_from": "our own calculations"}], "energy_above_that_mixture_meV_per_atom": 32}, "structure": {"cell": {"a": 10.449, "b": 10.949, "c": 5.157, "beta": 97.1}, "sites": [["Cs", "4e", 0, 0.189, 0.25], ["Ag", "4e", 0, 0.6102, 0.25], ["Be", "8f", 0.2255, 0.0765, 0.8041], ["F", "8f", 0.1275, 0.4235, 0.1592], ["F", "8f", 0.1578, 0.1983, 0.7755], ["F", "8f", 0.1788, 0.0031, 0.0456]], "relaxed_in": "r²SCAN", "before_relaxation": {"source": "a calculated one from the Alexandria database", "space_group": "C2/c", "cell": {"a": 10.682, "b": 11.409, "c": 5.207, "beta": 97.83}, "sites": [["Cs", "4e", 0, 0.1857, 0.25], ["Ag", "4e", 0, 0.6054, 0.25], ["Be", "8f", 0.2269, 0.0759, 0.8082], ["F", "8f", 0.1268, 0.4178, 0.1516], ["F", "8f", 0.1559, 0.1909, 0.7756], ["F", "8f", 0.1842, 0.0037, 0.0508]]}}, "notes_on_the_results": {"notes": ["Through its 6 F, Ag shares edges with 2 Ag, and corners with 6 Be. Through its 4 F, Be shares corners with 3 Ag and 2 Be (Be–F–Be 145°). That count leaves out Cs.", "The AgF in the mixture lies 20 meV per atom below a measured form, which is in space group Fm-3m (COD 9008598).", "No moments survive from a start with parallel spins.", "The band gap is indirect, from the zone-boundary point k = (0, 1, 0) to Γ. The least direct gap lies at Γ. Here k is in the reciprocal axes of the conventional cell."]}, "run_times": {"relaxation_and_ground_state": ["The learned potential PET-MAD, first guess at the structure, which DFT may not use (20 atoms): 10 s on 4 vCPUs (Intel Xeon).", "r²SCAN single point (20 atoms, 30 k-points, spin-polarised): 14 s on 4 vCPUs (Intel Xeon).", "r²SCAN single point (20 atoms, 144 k-points): 12 s on 16 vCPUs (Intel Xeon).", "r²SCAN relaxation (20 atoms, 30 k-points, 6 steps): 18 s on 16 vCPUs (Intel Xeon).", "r²SCAN single point with band energies (20 atoms, 30 k-points, bands at 76 k-points): 14 s on 16 vCPUs (Intel Xeon).", "r²SCAN single point with band energies (20 atoms, 30 k-points, bands at 10 k-points): 11 s on 4 vCPUs (Intel Xeon).", "Together these used 14 vCPU-minutes."]}}